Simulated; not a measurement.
{"property": "adsorption energy beyond DFT", "adsorbate": "EtSH", "adsorbate_name": "ethanethiol", "adsorbate_formula": "C2H6S", "surface": "a free monolayer of MoS₂", "series": ["Adsorption of H2S and the thiols, RSH, on a free monolayer of MoS₂, changing the group R", "Adsorption of ethyl compounds, EtX, on a free monolayer of MoS₂, changing the head group X", "Adsorption of EtSH on layered materials, changing the material"], "definition": "The energy of the slab with one adsorbate, less those of the relaxed clean slab and the free adsorbate, so that a negative one means binding. It has no zero-point, thermal or spin–orbit term.", "slab": "The sheet has the bulk crystal's lattice, and one atom is held so that it can't drift. Its cell has 32 S and 16 Mo, and one adsorbate on one side, which is 0.72 per nm².", "structures": "A value beyond DFT is from single points on r²SCAN+rVV10's lattice and structures, and not at its own minimum. The structure with the adsorbate is the lowest found in which it stays whole, from poses that learned potentials proposed. No atom of it is within bonding distance of the surface, and it has no ordinary hydrogen bond.", "methods": {"RPA": "Exact exchange and the RPA's correlation on PBEsol's orbitals, with PAW, cutoffs of 570 eV for the orbitals and 200 eV for the response, and the DFT code's own corrections for that cutoff and for the mesh. It takes the whole slab, without spin, in a cell 18 Å high, with the k-point (0.5, 0.5), and the free adsorbate in a box. rSE adds renormalised single excitations.", "the functionals": "Plane-wave PAW DFT, with a dipole correction and Gaussian smearing of 0.01 eV, extrapolated to none. r²SCAN+rVV10 relaxed the slabs at a cutoff of 570 eV with a shifted 2×2 mesh. rev-vdW-DF2, RPBE-D3, HSE06-D3 and ωB97M-V are self-consistent single points on those structures, at 510 eV (570 for ωB97M-V). D3 is the dftd3 library's, with zero damping for RPBE and Becke–Johnson damping for HSE06. The free adsorbate is in a box, at Γ, relaxed from a conformer that the learned potential OrbMol chose. The DFT code's cutoffs are the middle of a smooth edge, and its single points have its search for lower electronic states. The slab's runs have no spin, and that with the adsorbate was tested for a magnetic state."}, "known_errors": {"beyond DFT": "This sort of face and adsorbate is unchecked against measurements. In 76 adsorptions on covalent faces, mostly weak ones (with a median of 0.4 eV), correcting a cluster to CCSD(T) moved RPA+rSE by 0.03 eV (6%) on average, and the RPA alone lay 0.09 eV (17%) from the result. In tests of convergence alone, a finer mesh or a higher response cutoff moved the RPA by 0.01 eV (1%) on average.", "the functionals": "Against 9 measured energies of hydrocarbons, N₂ and CO on graphite or graphene, r²SCAN+rVV10 passed our check. It missed them by 0.01 eV on average (3% of their mean), and changes between like cases by 0.02 eV (7%). The other methods' errors in the energies were 6% in rev-vdW-DF2 and 6% in RPBE-D3. None of those adsorbates had S, so this case counts as unchecked. In 76 adsorptions of molecules on silicon and, less often, its oxide and nitride, mostly weak ones, the mean differences from our values corrected to CCSD(T) were 8% (0.05 eV) for r²SCAN+rVV10, 10% for rev-vdW-DF2, 12% for ωB97M-V, 15% for RPBE-D3 and 17% for HSE06-D3. In 70 random cases, two searches that were at least as thorough as this one differed by over 0.05 eV in five (by up to 1.2 eV, or about 50%), and in a sixth only one of them found a minimum with the molecule whole. So a lower structure is missed in a few per cent or more. In 25 cases, 1.3 to 2 times the area moved the energy by 0.02 eV on average (1%), and 0.19 at most. In 27 cases on nine crystalline faces, a slab half as thick again moved it by 0.01 eV on average (1%) and 0.08 at most, but on rutile TiO₂(110) the thickness moved it by up to 0.3 eV (12%)."}, "adsorption_energy_eV": {"RPA+rSE": -0.35, "RPA": -0.25, "r²SCAN+rVV10": -0.33, "rev-vdW-DF2": -0.33, "RPBE-D3": -0.38, "HSE06-D3": -0.48, "ωB97M-V": -0.39}, "agreement": "All the methods agree on the sign.", "parts_of_RPA+rSE_eV": {"without_correlation": 0.41, "RPA_correlation": -0.66, "single_excitations": -0.1}, "structure": {"about": "In Å, from the slab's nearest atom, with z along the outward normal.", "cell_ang": [[12.693, 0.0, 0.0], [-6.346, 10.992, 0.0], [0.0, 0.0, 24.0]], "adsorbate": ["C -0.91 -0.87 3.55", "C -1.11 0.61 3.29", "S 0.41 1.60 3.39", "H -1.86 -1.40 3.49", "H -0.24 -1.30 2.81", "H -0.47 -1.04 4.54", "H -1.58 0.78 2.32", "H -1.77 1.06 4.04", "H 1.14 0.84 2.55"], "nearest_atoms_of_the_slab": ["S 0.00 0.00 0.00", "S -3.18 0.00 0.01", "S -1.59 2.75 0.01", "S 1.59 2.75 0.01", "S 3.17 0.00 0.01", "S -1.59 -2.75 0.01", "S 1.58 -2.75 0.01", "Mo -1.59 0.92 -1.55", "Mo 1.59 0.92 -1.55", "S -4.76 2.75 0.01"]}, "run_times": ["the RPA on PBEsol's orbitals, in the DFT code, 2 runs (48 to 57 atoms): 45 s each on one H200.", "the RPA on PBEsol's orbitals, for the free adsorbate, in the DFT code (9 atoms): 20 s on one H200."]}